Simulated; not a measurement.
{"material": "amorphous SiO₂/largely crystalline HfO₂ with an oxide layer of 50% La and 50% Lu", "family": "dipole layers between amorphous silica and largely crystalline hafnia", "design": {"dopant": "La", "codopant": "Lu", "share": 50}, "added_cations_1e14_per_cm2": {"La": 3.63, "Lu": 3.63}, "method": "Learned potentials made this structure. NEP89 quenched the two films, and PET-MAD relaxed them, and then, with every mass set to 25 u, melted the middle of the stack at 5000 K, held it at 3200 K for 4.5 ps, cooled it to 1400 K in 9 ps and then to 100 K, and relaxed it. r²SCAN at 500 eV (PAW, Γ point, dipole correction) then relaxed it for up to 12 steps, towards 0.12 eV/Å. Atoms tagged 0 stayed where the potentials put them, and those tagged 2 moved as one body. The undoped stacks' and crystalline oxides' values were calculated beforehand in the DFT code, with the same PAW files. A threshold shift is the vacuum step of a blank, which is the same stack with a layer of HfO₂, less this stack's.", "check_against_measurements": "This method missed its check: for six elements, differences between mean shifts were 0.32 V off, where 0.25 was allowed and predicting no change gives 0.44. That supports a large change's direction, and not its size. The other quantities are unchecked. No measured shift was compared for Lu.", "limits": "There is no silicon channel, gate metal or fixed charge, and the layer was put at the interface by hand. The potentials have no explicit long-range electrostatics. PET-MAD's energies favour large dipoles more than r²SCAN's do, so it probably exaggerates differences between layers. The slab's free faces can set its gap. The melt's height is fixed by an assumed volume for each oxide, which the added thickness mostly repeats.", "note": "This is one small glass. Its step scatters from glass to glass by 0.6 to 1.2 V, depending on the layer, so only the mean of many is a prediction. A state's shares are as the DFT code divides it among the atoms, and another division would give other shares.", "zero_of_the_shifts": "The blank only adds HfO₂ to HfO₂, which should shift nothing, yet its vacuum step lies 0.26 ± 0.05 V from that of the stack with no layer, for an unknown cause. So the zero of these shifts is unsure by about that much, and those from the blank were mostly more negative than the measured ones.", "threshold_shift_of_all_cells_V": {"mean": -0.413, "standard_error": 0.068, "cells": 128, "mean_from_the_stack_with_no_layer": -0.148}, "r2SCAN": {"vacuum_step_hafnia_less_silica_eV": -0.381, "slab_gap_eV": 4.157, "highest_filled_state_shares": {"O": 0.89, "Si": 0.0, "Hf": 0.01, "Lu": 0.08, "La": 0.03}, "lowest_empty_state_shares": {"O": 0.39, "Si": 0.0, "Hf": 0.61, "Lu": 0.0, "La": 0.0}, "threshold_shift_V": -0.849, "largest_force_left_eV_per_angstrom": 0.063, "dopants": {"La": {"effective_coordination_number": 4.35, "oxygen_bond_angstrom": 2.368, "share_of_its_oxygens_on_Si": 0.18, "share_of_its_oxygens_on_Hf": 0.53}, "Lu": {"effective_coordination_number": 4.42, "oxygen_bond_angstrom": 2.15, "share_of_its_oxygens_on_Si": 0.31, "share_of_its_oxygens_on_Hf": 0.38}}, "Si_O_Si_bridges": 44, "oxygens_on_one_Si": 7, "O_O_bonds": 0}, "structure_from_the_learned_potentials": {"cell_angstrom": [10.5, 10.5, 29.0], "elements": "O Si O O Si Si O O O O O Si O Si O Si O O Si O O O O Si Si O Si O Si O Si O O O Si Si O O Si O O O Si O Si O Si Si Si O O O Si Si O O O Si O O O O O O O Si O O O O O O O O O Hf Hf O O O O O O O O Hf O O O O O O O Hf O O O O O O Hf Hf O O O O Hf O Hf Hf O O O Hf Hf O O O O Hf O O O Hf O Hf O O O Hf Hf Hf O Hf O Hf O Hf Hf Hf Hf O O Hf O O O O O O Lu O O La La La Lu Lu O O La Lu O O", "tags": "10000011001001100010110110111100101010111001000100110000111000100000101021221112222212211222121221111221111112211112122111212222222222111122111111111111111111111111", "positions_angstrom": [[8.389, 9.39, 9.465], [5.124, 1.172, 6.058], [5.323, 3.706, 8.396], [8.865, 1.651, 5.76], [7.66, 2.62, 6.279], [10.136, 1.412, 6.731], [5.209, 1.051, 12.535], [3.846, 0.403, 10.257], [8.237, 4.099, 6.027], [4.528, 6.225, 8.402], [8.636, 7.696, 14.006], [8.641, 9.618, 7.887], [7.549, 8.554, 5.036], [5.443, 0.065, 13.96], [4.794, 3.816, 15.608], [0.167, 6.698, 8.422], [8.772, 8.165, 7.185], [3.753, 8.69, 8.863], [2.886, 9.998, 9.282], [9.89, 0.076, 7.609], [9.822, 4.386, 9.937], [3.105, 3.506, 12.339], [0.75, 8.021, 7.625], [9.166, 7.654, 12.507], [1.131, 9.527, 11.719], [2.434, 0.303, 7.921], [7.213, 8.727, 10.363], [7.792, 7.864, 11.593], [2.378, 3.968, 11.017], [3.287, 4.314, 9.755], [5.025, 7.752, 8.446], [9.002, 6.321, 5.217], [6.048, 1.813, 10.133], [10.246, 2.674, 7.759], [0.216, 1.989, 11.687], [6.013, 2.256, 8.592], [0.887, 6.966, 14.564], [3.163, 4.462, 6.998], [10.29, 2.928, 9.405], [1.399, 5.225, 11.376], [6.224, 9.833, 10.972], [3.552, 1.296, 5.677], [1.809, 5.321, 6.696], [10.223, 8.735, 11.971], [9.44, 5.14, 6.245], [1.423, 5.681, 8.249], [2.34, 0.419, 6.312], [10.39, 5.584, 10.911], [8.935, 7.883, 5.577], [7.305, 10.165, 7.163], [1.57, 9.577, 10.121], [7.01, 10.483, 14.291], [4.047, 4.688, 8.39], [1.264, 8.144, 6.076], [5.156, 1.198, 7.695], [0.493, 4.634, 5.976], [6.259, 7.774, 9.48], [5.287, 0.632, 10.961], [9.635, 1.826, 10.406], [9.471, 5.82, 7.723], [0.996, 1.225, 5.906], [10.416, 8.448, 5.173], [9.594, 6.07, 12.215], [2.024, 6.709, 5.83], [6.22, 2.295, 5.567], [6.49, 9.203, 6.115], [7.465, 2.416, 7.884], [5.609, 8.139, 6.97], [10.355, 6.914, 9.96], [2.268, 9.375, 5.789], [1.288, 2.774, 10.372], [5.518, 10.246, 5.38], [4.406, 5.022, 23.914], [5.135, 7.093, 18.049], [6.891, 10.271, 22.146], [8.366, 3.271, 23.533], [9.494, 6.896, 19.767], [5.666, 8.457, 20.277], [2.693, 3.694, 19.094], [1.641, 3.268, 22.148], [4.408, 8.52, 23.911], [6.888, 3.272, 22.151], [9.613, 3.28, 21.946], [4.409, 1.521, 23.911], [3.912, 6.52, 14.541], [5.776, 5.022, 22.441], [4.366, 10.273, 21.954], [6.447, 6.146, 15.895], [0.15, 6.877, 18.035], [1.641, 6.768, 22.15], [1.966, 1.516, 23.961], [9.661, 1.523, 23.9], [8.037, 8.677, 16.664], [0.527, 5.018, 22.433], [0.606, 9.991, 18.407], [7.22, 8.522, 23.962], [1.966, 5.016, 23.963], [0.35, 1.502, 20.297], [5.497, 1.558, 20.286], [7.151, 1.865, 16.561], [4.226, 2.114, 16.6], [0.53, 8.517, 22.43], [4.362, 6.773, 21.955], [5.219, 5.102, 20.27], [9.893, 0.447, 15.406], [0.064, 3.338, 18.065], [8.118, 0.134, 15.981], [8.809, 0.593, 18.004], [9.629, 10.309, 19.788], [0.531, 1.517, 22.43], [7.221, 1.52, 23.961], [8.295, 1.394, 20.265], [5.41, 3.083, 18.103], [4.585, 10.274, 19.622], [4.429, 3.338, 19.805], [1.966, 8.519, 23.961], [0.809, 0.588, 12.097], [6.89, 6.771, 22.151], [1.643, 10.269, 22.145], [1.345, 4.917, 18.277], [7.976, 6.379, 18.542], [4.762, 9.13, 13.964], [9.659, 5.023, 23.907], [9.594, 3.06, 19.852], [9.661, 8.52, 23.902], [8.367, 6.769, 23.534], [4.361, 3.276, 21.956], [9.614, 6.772, 21.946], [7.219, 5.021, 23.964], [3.112, 3.267, 23.54], [8.367, 10.27, 23.531], [5.778, 1.52, 22.439], [9.617, 10.272, 21.946], [3.113, 10.267, 23.537], [0.326, 8.412, 20.32], [6.944, 8.11, 18.254], [9.586, 5.163, 15.717], [4.282, 6.951, 19.848], [3.113, 6.767, 23.54], [5.779, 8.522, 22.439], [7.077, 1.623, 18.641], [6.157, 10.166, 18.341], [10.489, 5.025, 20.177], [1.671, 8.326, 18.398], [0.062, 3.08, 12.792], [4.74, 1.173, 14.926], [2.269, 8.639, 16.587], [2.422, 2.424, 15.988], [7.922, 3.482, 18.856], [2.185, 5.19, 16.55], [2.7, 8.214, 14.519], [8.361, 8.661, 19.647], [2.27, 8.952, 12.619], [0.782, 1.263, 16.994], [1.016, 4.717, 14.467], [6.157, 6.858, 13.743], [4.862, 3.231, 13.533], [9.721, 7.244, 15.821], [2.511, 6.433, 19.106], [6.095, 4.747, 13.112], [7.603, 4.391, 16.69], [4.327, 5.76, 16.385], [3.669, 0.936, 18.262], [3.206, 8.818, 19.628]]}, "structure_after_r2SCAN": {"cell_angstrom": [10.5, 10.5, 29.0], "elements": "O Si O O Si Si O O O O O Si O Si O Si O O Si O O O O Si Si O Si O Si O Si O O O Si Si O O Si O O O Si O Si O Si Si Si O O O Si Si O O O Si O O O O O O O Si O O O O O O O O O Hf Hf O O O O O O O O Hf O O O O O O O Hf O O O O O O Hf Hf O O O O Hf O Hf Hf O O O Hf Hf O O O O Hf O O O Hf O Hf O O O Hf Hf Hf O Hf O Hf O Hf Hf Hf Hf O O Hf O O O O O O Lu O O La La La Lu Lu O O La Lu O O", "tags": "10000011001001100010110110111100101010111001000100110000111000100000101021221112222212211222121221111221111112211112122111212222222222111122111111111111111111111111", "positions_angstrom": [[8.391, 9.404, 9.461], [5.124, 1.172, 6.058], [5.323, 3.706, 8.396], [8.865, 1.651, 5.76], [7.66, 2.62, 6.279], [10.136, 1.412, 6.731], [5.133, 0.981, 12.488], [3.802, 0.411, 10.227], [8.237, 4.099, 6.027], [4.528, 6.225, 8.402], [8.507, 7.664, 13.936], [8.641, 9.618, 7.887], [7.549, 8.554, 5.036], [5.387, -0.078, 13.858], [4.732, 3.676, 15.461], [0.167, 6.698, 8.422], [8.772, 8.165, 7.185], [3.753, 8.69, 8.863], [2.854, 9.982, 9.277], [9.89, 0.076, 7.609], [9.749, 4.385, 9.9], [2.979, 3.418, 12.279], [0.75, 8.021, 7.625], [9.113, 7.633, 12.476], [1.063, 9.519, 11.673], [2.434, 0.303, 7.921], [7.204, 8.72, 10.327], [7.765, 7.823, 11.524], [2.299, 3.924, 10.953], [3.253, 4.281, 9.726], [5.025, 7.752, 8.446], [9.002, 6.321, 5.217], [6.023, 1.805, 10.127], [10.246, 2.674, 7.759], [0.088, 1.957, 11.649], [6.013, 2.256, 8.592], [0.768, 6.976, 14.488], [3.163, 4.462, 6.998], [10.226, 2.928, 9.391], [1.344, 5.198, 11.311], [6.187, 9.817, 10.89], [3.552, 1.296, 5.677], [1.809, 5.321, 6.696], [10.168, 8.714, 11.939], [9.44, 5.14, 6.245], [1.423, 5.681, 8.249], [2.34, 0.419, 6.312], [10.326, 5.566, 10.88], [8.935, 7.883, 5.577], [7.305, 10.165, 7.163], [1.514, 9.57, 10.076], [6.961, 10.399, 14.124], [4.047, 4.688, 8.39], [1.264, 8.144, 6.076], [5.156, 1.198, 7.695], [0.493, 4.634, 5.976], [6.282, 7.752, 9.436], [5.248, 0.608, 10.917], [9.534, 1.819, 10.354], [9.471, 5.82, 7.723], [0.996, 1.225, 5.906], [10.416, 8.448, 5.173], [9.536, 6.047, 12.18], [2.024, 6.709, 5.83], [6.22, 2.295, 5.567], [6.49, 9.203, 6.115], [7.465, 2.416, 7.884], [5.609, 8.139, 6.97], [10.333, 6.912, 9.949], [2.268, 9.375, 5.789], [1.207, 2.752, 10.31], [5.518, 10.246, 5.38], [4.282, 4.896, 23.714], [5.064, 6.941, 17.87], [6.766, 10.144, 21.947], [8.241, 3.145, 23.334], [9.391, 6.784, 19.58], [5.565, 8.336, 20.073], [2.564, 3.562, 18.906], [1.516, 3.142, 21.948], [4.284, 8.394, 23.711], [6.763, 3.146, 21.951], [9.488, 3.153, 21.746], [4.284, 1.394, 23.711], [3.775, 6.358, 14.35], [5.651, 4.896, 22.241], [4.241, 10.147, 21.754], [6.353, 6.008, 15.664], [0.074, 6.759, 17.86], [1.516, 6.641, 21.95], [1.842, 1.39, 23.761], [9.536, 1.397, 23.7], [7.939, 8.606, 16.525], [0.403, 4.892, 22.233], [0.443, 9.797, 18.158], [7.096, 8.396, 23.762], [1.841, 4.889, 23.763], [0.245, 1.372, 20.064], [5.376, 1.431, 20.096], [7.068, 1.773, 16.387], [4.107, 1.979, 16.456], [0.406, 8.391, 22.231], [4.238, 6.647, 21.756], [5.102, 4.967, 20.073], [9.827, 0.404, 15.262], [-0.075, 3.257, 17.86], [8.06, 0.053, 15.827], [8.7, 0.498, 17.837], [9.517, 10.179, 19.592], [0.406, 1.391, 22.23], [7.097, 1.394, 23.761], [8.18, 1.274, 20.087], [5.29, 2.948, 17.94], [4.457, 10.159, 19.438], [4.295, 3.211, 19.627], [1.842, 8.393, 23.762], [0.714, 0.575, 12.046], [6.765, 6.644, 21.952], [1.519, 10.142, 21.945], [1.235, 4.812, 18.111], [7.91, 6.291, 18.304], [4.744, 8.968, 13.774], [9.535, 4.897, 23.707], [9.476, 2.941, 19.658], [9.536, 8.393, 23.702], [8.242, 6.643, 23.335], [4.236, 3.15, 21.756], [9.489, 6.646, 21.746], [7.094, 4.894, 23.764], [2.987, 3.141, 23.34], [8.242, 10.143, 23.332], [5.653, 1.394, 22.24], [9.492, 10.145, 21.746], [2.988, 10.141, 23.338], [0.22, 8.292, 20.129], [6.834, 8.019, 18.098], [9.498, 5.063, 15.531], [4.191, 6.821, 19.66], [2.988, 6.641, 23.34], [5.654, 8.395, 22.239], [6.959, 1.514, 18.476], [6.018, 10.064, 18.149], [10.381, 4.907, 19.986], [1.6, 8.202, 18.236], [-0.07, 3.09, 12.696], [4.628, 0.916, 14.884], [2.38, 8.506, 16.497], [2.329, 2.313, 15.795], [7.799, 3.372, 18.686], [2.102, 5.059, 16.39], [2.635, 8.114, 14.418], [8.247, 8.54, 19.487], [2.23, 8.972, 12.548], [0.714, 1.183, 16.903], [0.978, 4.692, 14.334], [6.061, 6.721, 13.537], [4.776, 3.131, 13.412], [9.572, 7.139, 15.746], [2.428, 6.301, 18.924], [5.966, 4.615, 12.844], [7.533, 4.24, 16.5], [4.244, 5.634, 16.215], [3.495, 0.828, 18.116], [3.101, 8.683, 19.495]]}, "run_times": ["melt and quench of 2 cells with the learned potential PET-MAD, 64 runs (164 atoms): 2,017 to 5,329 s each on 4 vCPUs (AMD EPYC, Intel Xeon).", "r²SCAN relaxation, 128 runs (164 atoms): 129 to 757 s each on 16 vCPUs (AMD EPYC, Intel Xeon).", "HSE06 single point, 4 runs (164 atoms): 446 to 732 s each on 16 vCPUs (AMD EPYC, Intel Xeon)."]}